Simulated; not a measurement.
{"formula": "FeGe", "space_group": "P2_13", "property": "sound speeds, the Debye temperature, and rough estimates of the thermal conductivity", "method": {"name": "Christoffel's equation for sound, starting from the crystal as relaxed in optB86b-vdW", "program": "VASP 6.6.1", "run_in": "optB86b-vdW", "by_quantity": ["Debye temperature, longitudinal speed of sound, transverse speed of sound: optB86b-vdW, from the elastic constants"], "in_general": "The elastic constants, from strained cells in the ground state's own method, give the speeds and the Debye temperature. Cahill's model gives the conductivity of a glass, and Slack's formula a rough one for the crystal, with no scattering calculated and the anharmonicity guessed from Poisson's ratio. In our test on 51 measured crystals, with r²SCAN's elastic constants, Slack's was typically off by a factor of 2.6, either way. The ground state's own program gives the stresses. Our own scripts fit the elastic constants to them, and apply the published formulas."}, "values": {"longitudinal_sound_speed_of_a_polycrystal_in_km/s": 5.8, "shear_sound_speed_of_a_polycrystal_in_km/s": 3.2, "Debye_mean_of_the_sound_speeds_in_km/s": 3.56, "highest_sound_speed_in_any_direction_in_km/s": 5.96, "lowest_sound_speed_in_any_direction_in_km/s": 2.91, "acoustic_impedance_of_a_polycrystal_in_MRayl": 49.9, "Debye_temperature_from_the_elastic_constants_in_K": 458, "least_lattice_thermal_conductivity_at_300_K_by_Cahill's_model_in_W/(m_K)": 1.09, "lattice_thermal_conductivity_at_300_K_by_Slack's_formula_in_W/(m_K)": null}, "structure": {"cell": {"a": 4.629}, "sites": [["Fe", "4a", 0.1146, 0.1146, 0.1146], ["Ge", "4a", 0.4084, 0.4084, 0.4084]], "relaxed_in": "optB86b-vdW", "starting_structure": "a measured one from the Crystallography Open Database"}, "notes_on_the_results": {"notes": ["Sound, from the elastic constants by VASP's optB86b-vdW: in a polycrystal 5.80 km/s lengthwise and 3.20 in shear, from a bulk modulus of 172 GPa, a shear modulus of 88.3 GPa and a density of 8.60 g/cm³. Its acoustic impedance is 49.9 MRayl.", "The three waves' speeds in km/s are 5.60, 3.41 and 3.41 along a. Over all directions they range from 2.91 to 5.96.", "Debye temperature: 458 K, from a mean speed of 3.56 km/s, which is over the single crystal's directions and weights the slowest waves most.", "Cahill's model gives 1.09 W/(m K) at 300 K for the conductivity that its lattice would have as a glass, which is roughly the least that it could have.", "In optB86b-vdW it is a metal, whose electrons carry and scatter heat, so Slack's estimate is left out."]}, "run_times": {"this_calculation": ["The learned potential PET-OMat, finite-difference Hessian to precondition DFT's relaxation, 3 runs (8 atoms): 8 to 9 s each on 4 vCPUs (Intel Xeon), summing to 25 s.", "VASP, optB86b-vdW relaxation in a fixed cell for the elastic constants, 3 runs (8 atoms, 15×15×15 k-mesh, spin-polarised): from 8.9 min (2 steps) to 4.8 h (5 steps) on 16 vCPUs, summing to 8.3 h.", "Together these used 133 vCPU-hours."]}}